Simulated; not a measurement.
{"formula": "V2Se3", "space_group": "C2/c", "property": "magnetic ground state among collinear orders", "method": {"name": "r²SCAN", "program": "dft", "known_error": "On metals of V to Ni other than oxides and halides in our tests, it told rightly whether a magnet has a net moment or is an antiferromagnet in 82 of 96, made strong magnets' net moments 14% too large on average, and gave moments to 13 of 22 that have no magnetic order. Its competing phases and elements may have used any of our builds. Put on one zero, their energies agreed within 0.13 meV per atom in nine of ten, but about one magnetic run in fifty ended in another state."}, "notes": ["The moments are spins alone, and a site's is that within a sphere whose radius is about 0.4 of its atom's shortest bond.", "A label such as V1 counts that element's sites, in the structure's order.", "The polarisation is averaged over about 0.1 eV.", "Without a U, r²SCAN can turn an insulating sulfide or selenide with moments into a metal, as r²SCAN did GaV₄S₈ in our tests, though most such metals had no gap in HSE06 either.", "r²SCAN can give a metal moments that are too large, or that the real one lacks, and can choose the wrong order.", "r²SCAN's large moments on V made several metals' volumes over 5% too large in our tests."], "caution": "Some of these results are doubtful; see the notes after them.", "structure": {"cell": {"a": 6.45, "b": 10.7, "c": 11.821, "beta": 91.57}, "sites": [["V", "4a", 0, 0, 0], ["V", "4e", 0, 0.3386, 0.25], ["V", "8f", 0.0145, 0.3165, 0.9898], ["Se", "8f", 0.1572, 0.4948, 0.3862], ["Se", "8f", 0.165, 0.1687, 0.3788], ["Se", "8f", 0.1725, 0.1612, 0.8688]], "relaxed_in": "r²SCAN", "starting_structure": "a calculated one from the Open Quantum Materials Database"}, "values": {"magnetic_order": "ferromagnetic", "kind_of_order_is_decided_in_this_method": true, "net_moment_μB_per_formula_unit": 4.0, "magnetisation_T": 0.46, "site_moments_μB": {"V1": 2.0, "V2": 1.93, "V3": 1.83, "Se1": -0.12, "Se3": -0.14, "Se2": -0.13}, "spin_polarisation_at_fermi_level_percent": 100, "whole_band_gap_of_the_insulating_spin_eV": 0.78, "list_of_orders_from_another_structure_or_filling": [{"order": "parallel spins", "energy_meV_per_magnetic_atom": 0}, {"order": "spins opposed in none of the V–V pairs at 3.13 Å, 1/3 at 3.67 Å, 1/3 at 3.69 Å and 1/3 at 4.68 Å", "energy_meV_per_magnetic_atom": 21}, {"order": "spins opposed in none of the V–V pairs at 3.13 Å, 1/3 at 3.67 Å, 2/3 at 3.69 Å and 1/3 at 4.68 Å", "energy_meV_per_magnetic_atom": 33}, {"order": "spins opposed in half of the V–V pairs at 3.13 Å, half at 3.67 Å, all at 3.69 Å and none at 4.68 Å", "energy_meV_per_magnetic_atom": 37}, {"order": "spins opposed in all of the V–V pairs at 3.13 Å, half at 3.67 Å, all at 3.69 Å and half at 4.68 Å", "energy_meV_per_magnetic_atom": 52}]}, "ground_state": {"method": "r²SCAN", "program": "dft", "energy_above_hull_meV_per_atom": 23}, "notes_on_the_results": {"notes": ["By their coarse meshes of k-points, the list's energies can be several meV off.", "The runs in the list of orders had another structure, spin state or filling of the orbitals than the ground state, so their energies don't measure the coupling of its spins.", "The crystal's relaxation began in space group P-31c with 20 atoms in the primitive cell, and didn't keep that symmetry.", "Another structure of this formula, one built by analogy in space group P-1, lies 18 meV per atom below the crystal.", "This is the lowest state found from 16 collinear starts. The list's distances and energies, per V, are from rougher runs with fewer k-points, on the structure to which parallel spins first relaxed. With the two compared states relaxed and with the full k-points, the best other state of short period (spins opposed in none of the pairs at 3.13 Å, 2/3 at 3.67 Å, 2/3 at 3.69 Å and 2/3 at 4.68 Å) lies 27 meV per V higher. An order that turns over less often, as with two layers up and two down, or unevenly, as with one spin in four, lies closer to parallel spins, at +11.8 meV per V with the full k-points, but isn't counted as the best other state. The list leaves out further states, from +43 up.", "Parallel spins gain 27 meV per V by a distortion that changes the crystal's symmetry, to which an opposed order led, and the comparison allows for that.", "It is a half-metal, with its gap in the minority spin."]}}